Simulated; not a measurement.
{"formula": "CaMg2In9", "space_group": "P4/mmm", "property": "Bader charges", "method": {"name": "r²SCAN, with Bader's analysis of the density", "program": "our DFT code", "known_error": "In our tests on over 100 crystals, our DFT code's and VASP's mean charges of an element differed by 0.01 e in the median, and by about 0.3 e at most, in perchlorates, where our DFT code's match a calculation with all the electrons."}, "notes": ["Sites are numbered by element in the order of the structure's list, and are given only where an element's atoms differ by 0.05 e or more.", "A Bader charge is not an oxidation state: in a salt it's usually smaller, and in an alloy it also counts how the atoms share the space.", "Our own script averages the atoms' charges, and gives any maximum of the density on a bond between two like atoms of a non-metal or metalloid to those atoms.", "Electrons between the atoms, as in an electride, count as an atom's unless the density has a maximum there."], "values": {"mean_charges_e": {"Ca": 1.31, "Mg": 1.46, "In": -0.47}, "charges_of_unlike_sites_e": {"In1": -0.41, "In2": -0.45, "In3": -0.48, "In4": -0.49}, "mean_basin_volumes_Å3": {"Ca": 14.6, "Mg": 8.3, "In": 29.6}}, "structure": {"cell": {"a": 4.637, "c": 13.832}, "sites": [["Ca", "1a", 0, 0, 0], ["Mg", "2g", 0, 0, 0.3335], ["In", "1c", 0.5, 0.5, 0], ["In", "2e", 0, 0.5, 0.5], ["In", "2h", 0.5, 0.5, 0.3355], ["In", "4i", 0, 0.5, 0.174]], "relaxed_in": "r²SCAN", "starting_structure": "a calculated one from the Alexandria database"}, "ground_state": {"method": "r²SCAN", "program": "our DFT code", "energy_above_hull_meV_per_atom": 26, "magnetic_order": "none"}, "run_times": {"this_property": ["Our DFT code, r²SCAN single point with Bader charges (12 atoms, 288 k-points): 26 s on 4 vCPUs (AMD EPYC)."]}}